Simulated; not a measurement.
{"formula": "Sr2CuZn2P3", "space_group": "P6_3/mmc", "property": "Bader charges", "method": {"name": "r²SCAN, with Bader's analysis of the density", "program": "our DFT code", "known_error": "In our tests on over 100 crystals, our DFT code's and VASP's mean charges of an element differed by 0.01 e in the median, and by about 0.3 e at most, in perchlorates, where our DFT code's match a calculation with all the electrons."}, "notes": ["A Bader charge is not an oxidation state: in a salt it's usually smaller, and in an alloy it also counts how the atoms share the space.", "Our own script averages the atoms' charges, and gives any maximum of the density on a bond between two like atoms of a non-metal or metalloid to those atoms."], "caution": "The crystal's structure or ground state is in some doubt; see the notes after the results.", "structure": {"cell": {"a": 4.092, "c": 22.682}, "sites": [["Sr", "4e", 0, 0, 0.1564], ["Cu", "2c", "1/3", "2/3", 0.25], ["Zn", "4f", "1/3", "2/3", 0.5405], ["P", "2d", "1/3", "2/3", 0.75], ["P", "4f", "1/3", "2/3", 0.0701]], "relaxed_in": "r²SCAN", "starting_structure": "a calculated one, made by putting other elements into a structure from the Materials Project or the Crystallography Open Database and relaxing it with the learned potential PET-OMat"}, "values": {"mean_charges_e": {"Sr": 1.42, "Cu": -0.06, "Zn": 0.63, "P": -1.35}, "mean_basin_volumes_Å3": {"Sr": 18.3, "Cu": 16.6, "Zn": 14.5, "P": 27.4}}, "ground_state": {"method": "r²SCAN", "program": "our DFT code", "energy_above_hull_meV_per_atom": 0, "magnetic_order": "none"}, "notes_on_the_results": {"notes": ["The remaining notes are on the crystal's structure and ground state.", "In r²SCAN, a gap as narrow as this crystal's is often half the real one, or less."]}, "run_times": {"this_property": ["Our DFT code, r²SCAN single point with Bader charges (16 atoms, 162 k-points): 35 s on 4 vCPUs (AMD EPYC)."]}}